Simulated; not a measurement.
{"formula": "V2Cu3Ga8", "space_group": "I-43d", "property": "relaxed structure and formation energy", "method": {"name": "r²SCAN", "program": "dft", "known_error": "On alloys and other crystals with few anions or none in our tests, it missed measured formation enthalpies by 0.05 eV per atom and volumes by 1.5% on average. Its competing phases and elements may have used any of our builds. Put on one zero, their energies agreed within 0.13 meV per atom in nine of ten, but about one magnetic run in fifty ended in another state."}, "notes": ["A learned potential took the relaxation's first steps, and DFT finished it. No distortion of lower symmetry was looked for, except any that an order of spins or orbitals brings, so the crystal may be unstable against one.", "The hull is built from a list of measured and predicted phases of these elements, in the same method. Most of those were relaxed by a learned potential and then loosely by DFT, which in a few left the potential's cell as it was.", "In our tests the cohesive energies of 22 transition metals missed by 0.4 eV per atom on average, and a compound carries its elements' errors in proportion.", "The states at the Fermi level are averaged over about 0.1 eV.", "A label such as Ga1 counts that element's sites, in the structure's order.", "The formation energy is relative to bcc V, fcc Cu and α-Ga.", "Our list of phases has no other structure of this formula, so none was compared."], "structure": {"cell": {"a": 11.697}, "sites": [["V", "16c", 0.012, 0.012, 0.012], ["Cu", "24d", 0.7558, 0, 0.25], ["Ga", "16c", 0.1367, 0.1367, 0.1367], ["Ga", "48e", 0.1159, 0.1201, 0.6261]], "relaxed_in": "r²SCAN", "before_relaxation": {"source": "a calculated one from the Materials Project", "space_group": "I-43d", "cell": {"a": 11.698}, "sites": [["V", "16c", 0.0121, 0.0121, 0.0121], ["Cu", "24d", 0.7552, 0, 0.25], ["Ga", "16c", 0.1368, 0.1368, 0.1368], ["Ga", "48e", 0.1162, 0.12, 0.6259]]}}, "values": {"formation_energy_eV_per_atom": -0.221, "energy_above_hull_meV_per_atom": 0, "cohesive_energy_eV_per_atom": 3.59, "band_gap_eV": 0.0, "states_at_fermi_level_per_eV_per_atom": 0.22, "unenhanced_sommerfeld_coefficient_mJ_per_K2_per_mol_of_atoms": 0.53, "density_g_per_cm3": 7.06, "volume_Å3_per_atom": 15.39, "magnetic_order": "none", "dimensions_of_bonding": 3, "is_polar": false, "nearest_neighbours_Å": {"Cu–Ga": 2.53, "V–Ga": 2.53}, "neighbours": {"V": "8 Ga (1 at 2.53, 4 at 2.54 and 3 at 2.55 Å) and 3 Cu at 2.80 Å", "Cu": "8 Ga at 2.53 to 2.66 Å, 1 Cu at 2.79 Å and 2 V at 2.80 Å", "Ga1": "2 V at 2.53 and 2.54 Å, 3 Cu at 2.66 Å and 6 Ga (3 at 2.69 and 3 at 3.12 Å)", "Ga2": "3 Cu (1 at 2.53, 1 at 2.54 and 1 at 2.60 Å), 2 V at 2.54 and 2.55 Å and 6 Ga at 2.69 to 3.12 Å"}, "lowest_mixture_of_other_formulas": [{"formula": "V2Ga5", "space_group": "P4/mbm", "share_of_atoms": 0.538, "formation_energy_eV_per_atom": -0.305, "structure_is_from": "the Materials Project"}, {"formula": "CuGa", "space_group": "C2/m", "share_of_atoms": 0.462, "formation_energy_eV_per_atom": -0.116, "structure_is_from": "our own calculations"}], "energy_above_that_mixture_meV_per_atom": -3}, "notes_on_the_results": {"notes": ["The relaxed crystal is itself among the listed phases, one from the Materials Project, and the Materials Project or the COD lists a sample in its space group.", "No lower state came from starting with parallel or opposed spins."]}, "run_times": {"relaxation_and_ground_state": ["The learned potential PET-OMat, first guess at the structure, which DFT may not use (52 atoms): 12 s on 4 vCPUs (Intel Xeon).", "r²SCAN single point, 10 runs: from 25 s (52 atoms, 4×4×4 k-mesh, light settings) to 1.8 min (104 atoms, 32 k-points, spin-polarised, light settings) on 16 vCPUs (AMD EPYC), summing to 8.9 min.", "r²SCAN relaxation (52 atoms, 4×4×4 k-mesh, 6 steps): 53 s on 16 vCPUs (AMD EPYC).", "r²SCAN single point with band energies (52 atoms, 4×4×4 k-mesh, bands at 32 k-points): 74 s on 16 vCPUs (AMD EPYC).", "Together these used 2.9 vCPU-hours."]}}